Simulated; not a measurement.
{"material": "amorphous SiO₂/largely crystalline HfO₂ with an oxide layer of 75% Tc and 25% Be", "family": "dipole layers between amorphous silica and largely crystalline hafnia", "design": {"dopant": "Be", "codopant": "Tc", "share": 75}, "added_cations_1e14_per_cm2": {"Be": 1.81, "Tc": 5.44}, "method": "Learned potentials made this structure. NEP89 quenched the two films, and PET-MAD relaxed them, and then, with every mass set to 25 u, melted the middle of the stack at 5000 K, held it at 3200 K for 4.5 ps, cooled it to 1400 K in 9 ps and then to 100 K, and relaxed it. r²SCAN at 500 eV (PAW, Γ point, dipole correction) then relaxed it for up to 12 steps, towards 0.12 eV/Å. Atoms tagged 0 stayed where the potentials put them, and those tagged 2 moved as one body. The undoped stacks' and crystalline oxides' values were calculated beforehand in the DFT code, with the same PAW files. A threshold shift is the vacuum step of a blank, which is the same stack with a layer of HfO₂, less this stack's. In trials with Tc alone, no chain of bonds joined the silica to the hafnia in 8 of 11 cells. The shift of such a cell is that of two separate faces with the oxide between them, and not of a bonded gate stack.", "check_against_measurements": "This method missed its check: for six elements, differences between mean shifts were 0.32 V off, where 0.25 was allowed and predicting no change gives 0.44. That supports a large change's direction, and not its size. The other quantities are unchecked. No measured shift was compared for Be. No measured shift was compared for Tc.", "limits": "There is no silicon channel, gate metal or fixed charge, and the layer was put at the interface by hand. The potentials have no explicit long-range electrostatics. PET-MAD's energies favour large dipoles more than r²SCAN's do, so it probably exaggerates differences between layers. The slab's free faces can set its gap. The melt's height is fixed by an assumed volume for each oxide, which the added thickness mostly repeats.", "note": "This is one small glass. Its step scatters from glass to glass by 0.6 to 1.2 V, depending on the layer, so only the mean of many is a prediction. A state's shares are as the DFT code divides it among the atoms, and another division would give other shares.", "zero_of_the_shifts": "The blank only adds HfO₂ to HfO₂, which should shift nothing, yet its vacuum step lies 0.26 ± 0.05 V from that of the stack with no layer, for an unknown cause. So the zero of these shifts is unsure by about that much, and those from the blank were mostly more negative than the measured ones.", "r2SCAN": {"vacuum_step_hafnia_less_silica_eV": -0.089, "slab_gap_eV": 0.97, "highest_filled_state_shares": {"O": 0.95, "Si": 0.0, "Hf": 0.05, "Tc": 0.0, "Be": 0.0}, "lowest_empty_state_shares": {"O": 0.48, "Si": 0.0, "Hf": 0.03, "Tc": 0.49, "Be": 0.0}, "threshold_shift_V": -1.528, "largest_force_left_eV_per_angstrom": 0.749, "dopants": {"Be": {"effective_coordination_number": 2.43, "oxygen_bond_angstrom": 1.481, "share_of_its_oxygens_on_Si": 0.2, "share_of_its_oxygens_on_Hf": 0.2}, "Tc": {"effective_coordination_number": 4.0, "oxygen_bond_angstrom": 1.733, "share_of_its_oxygens_on_Si": 0.04, "share_of_its_oxygens_on_Hf": 0.42}}, "Si_O_Si_bridges": 47, "oxygens_on_one_Si": 2, "O_O_bonds": 0}, "structure_from_the_learned_potentials": {"cell_angstrom": [10.5, 10.5, 31.0], "elements": "O O O O Si O Si O O O O O Si O O Si Si Si O Si Si O O O Si O Si O O Si O O O Si O O O O O Si Si O O Si O O O O O Si Si O O O O O O Si Si O Si O O O Si Si O O Si O O Si O O Hf Hf O O O O O O O O O Hf Hf O Hf O Hf Hf Hf Hf O O Hf O Hf O O O O O O O O Hf Hf O Hf Hf Hf O O O Hf O O O O O O Hf O Hf O O O O O O Hf Hf O O O Hf O O O O Hf Hf O O O Tc Tc O O Tc O Tc O O O O O O O Tc O O O Tc O O O O Be Be O O O", "tags": "1011000011011110101110010000111011011111000100010111010000001110010100101121121211222112121112222122121112122222112222212112111112122121111222121111111111111111111111111111111", "positions_angstrom": [[3.608, 8.057, 10.095], [8.443, 6.073, 7.703], [6.33, 5.245, 12.35], [4.877, 10.022, 11.418], [9.724, 2.888, 8.184], [2.887, 0.908, 7.889], [4.263, 3.494, 6.857], [10.034, 6.24, 5.693], [0.933, 9.262, 9.905], [2.493, 9.018, 12.144], [4.219, 4.968, 6.19], [9.978, 6.653, 10.075], [3.687, 1.728, 9.021], [4.906, 5.836, 10.297], [0.951, 5.977, 12.24], [7.697, 0.242, 5.714], [2.049, 1.898, 11.754], [8.454, 5.959, 6.07], [6.704, 1.575, 10.943], [2.084, 4.983, 11.623], [4.904, 5.882, 11.924], [3.634, 6.554, 8.052], [2.22, 6.694, 5.887], [8.925, 0.865, 11.91], [1.938, 1.7, 6.802], [7.77, 4.581, 5.48], [6.352, 8.117, 5.974], [4.83, 7.526, 5.829], [7.785, 5.306, 10.067], [5.849, 0.319, 10.383], [8.308, 3.47, 11.772], [3.028, 2.708, 6.101], [8.924, 8.809, 8.847], [9.072, 5.643, 9.132], [8.655, 2.882, 6.997], [9.05, 2.095, 9.511], [4.742, 7.464, 12.37], [3.539, 5.082, 12.402], [3.018, 1.746, 10.481], [8.294, 2.03, 10.984], [7.491, 9.409, 8.357], [9.236, 10.458, 5.27], [0.541, 7.594, 7.788], [1.074, 9.48, 11.503], [6.641, 9.567, 5.242], [3.904, 3.24, 8.449], [10.012, 4.357, 8.819], [6.841, 9.709, 9.79], [6.643, 8.289, 7.556], [3.595, 6.504, 9.614], [7.797, 5.015, 11.671], [1.037, 0.606, 11.774], [7.672, 0.173, 7.348], [2.864, 1.828, 13.174], [0.144, 10.117, 7.555], [0.609, 8.67, 5.387], [5.844, 3.1, 6.686], [0.024, 8.908, 8.636], [0.727, 7.261, 6.187], [7.322, 1.73, 5.162], [10.163, 6.815, 11.702], [1.501, 3.444, 11.662], [2.343, 5.592, 10.129], [1.306, 0.767, 5.63], [0.179, 10.134, 5.925], [3.972, 8.669, 11.558], [0.671, 2.4, 7.603], [8.829, 6.115, 12.34], [3.73, 6.478, 6.454], [7.495, 7.1, 5.428], [5.054, 0.913, 9.127], [7.357, 3.101, 6.068], [5.448, 6.317, 19.805], [2.321, 5.303, 21.929], [7.441, 7.103, 25.41], [1.121, 3.623, 21.729], [8.74, 4.577, 15.898], [8.589, 1.853, 25.838], [4.536, 9.786, 14.094], [8.915, 3.604, 24.025], [7.86, 3.565, 20.158], [7.707, 8.685, 22.09], [3.338, 5.35, 25.835], [0.941, 3.6, 23.832], [0.902, 8.852, 25.791], [3.859, 1.908, 20.662], [8.98, 1.94, 20.503], [8.59, 8.851, 25.838], [6.459, 3.645, 21.678], [6.189, 3.605, 23.825], [3.959, 9.068, 20.286], [6.055, 7.702, 18.447], [1.342, 7.078, 21.766], [7.441, 3.603, 25.411], [3.344, 8.857, 25.834], [6.148, 8.854, 25.779], [4.78, 8.855, 24.305], [10.257, 1.8, 22.178], [10.032, 8.854, 24.316], [3.343, 1.854, 25.834], [7.575, 5.412, 21.794], [3.66, 3.603, 24.017], [2.578, 3.47, 20.282], [2.672, 0.209, 20.212], [10.387, 8.948, 22.2], [3.665, 7.104, 24.025], [5.073, 3.547, 20.208], [4.78, 1.855, 24.304], [7.444, 0.102, 25.411], [0.899, 1.855, 25.793], [10.032, 1.854, 24.317], [2.194, 3.602, 25.415], [6.534, 10.404, 21.63], [7.946, 7.144, 19.939], [8.913, 7.106, 24.02], [6.144, 5.354, 25.782], [2.194, 7.103, 25.416], [6.191, 7.102, 23.823], [0.943, 7.106, 23.831], [5.023, 5.383, 22.155], [3.664, 0.106, 24.018], [2.283, 9.143, 21.986], [7.47, 1.793, 21.874], [2.198, 0.103, 25.416], [6.536, 6.074, 17.174], [6.411, 7.08, 21.592], [6.759, 3.273, 17.469], [7.218, 9.534, 17.852], [4.965, 1.968, 22.269], [0.896, 5.358, 25.783], [1.568, 7.62, 17.553], [8.586, 5.356, 25.834], [4.777, 5.353, 24.307], [3.783, 5.237, 20.443], [6.148, 1.856, 25.778], [4.955, 8.867, 22.197], [10.327, 5.3, 22.15], [9.098, 5.311, 20.273], [8.193, 10.481, 20.282], [8.916, 0.103, 24.025], [0.942, 0.102, 23.836], [6.191, 0.102, 23.825], [9.12, 8.667, 20.611], [10.028, 5.356, 24.31], [4.298, 8.47, 18.376], [9.834, 9.172, 18.469], [7.359, 9.6, 13.512], [6.059, 9.691, 14.794], [8.775, 10.284, 17.696], [6.279, 0.599, 15.682], [2.241, 1.66, 22.103], [1.276, 0.124, 21.718], [3.197, 6.38, 15.758], [7.054, 4.562, 16.442], [6.072, 8.714, 20.179], [6.082, 8.356, 15.853], [9.017, 1.409, 18.292], [9.226, 5.285, 18.33], [2.985, 7.247, 20.535], [10.391, 8.436, 12.081], [3.078, 5.424, 18.383], [2.176, 6.14, 17.07], [0.803, 5.132, 16.581], [0.62, 2.483, 14.877], [0.216, 0.168, 20.36], [2.224, 1.986, 14.918], [2.305, 0.502, 15.699], [10.486, 7.082, 20.33], [6.104, 4.33, 15.082], [10.338, 3.526, 20.225], [9.801, 4.972, 17.028], [8.336, 10.351, 12.724], [9.155, 10.294, 16.056], [5.163, 0.437, 20.181], [3.128, 3.116, 15.774]]}, "structure_after_r2SCAN": {"cell_angstrom": [10.5, 10.5, 31.0], "elements": "O O O O Si O Si O O O O O Si O O Si Si Si O Si Si O O O Si O Si O O Si O O O Si O O O O O Si Si O O Si O O O O O Si Si O O O O O O Si Si O Si O O O Si Si O O Si O O Si O O Hf Hf O O O O O O O O O Hf Hf O Hf O Hf Hf Hf Hf O O Hf O Hf O O O O O O O O Hf Hf O Hf Hf Hf O O O Hf O O O O O O Hf O Hf O O O O O O Hf Hf O O O Hf O O O O Hf Hf O O O Tc Tc O O Tc O Tc O O O O O O O Tc O O O Tc O O O O Be Be O O O", "tags": "1011000011011110101110010000111011011111000100010111010000001110010100101121121211222112121112222122121112122222112222212112111112122121111222121111111111111111111111111111111", "positions_angstrom": [[3.658, 8.054, 10.075], [8.443, 6.073, 7.703], [6.357, 5.229, 12.349], [4.917, 10.024, 11.457], [9.724, 2.888, 8.184], [2.887, 0.908, 7.889], [4.263, 3.494, 6.857], [10.034, 6.24, 5.693], [0.938, 9.285, 9.903], [2.55, 8.99, 12.131], [4.219, 4.968, 6.19], [10.007, 6.656, 10.072], [3.691, 1.728, 9.019], [4.929, 5.813, 10.291], [0.979, 5.968, 12.24], [7.697, 0.242, 5.714], [2.127, 1.879, 11.798], [8.454, 5.959, 6.07], [6.757, 1.562, 10.968], [2.126, 4.974, 11.654], [4.944, 5.873, 11.921], [3.634, 6.554, 8.052], [2.22, 6.694, 5.887], [9.044, 0.928, 11.869], [1.938, 1.7, 6.802], [7.77, 4.581, 5.48], [6.352, 8.117, 5.974], [4.83, 7.526, 5.829], [7.802, 5.332, 10.081], [5.875, 0.327, 10.409], [8.354, 3.489, 11.75], [3.028, 2.708, 6.101], [8.925, 8.808, 8.85], [9.082, 5.65, 9.136], [8.655, 2.882, 6.997], [9.054, 2.094, 9.488], [4.798, 7.456, 12.335], [3.579, 5.092, 12.422], [2.986, 1.737, 10.45], [8.334, 2.052, 10.974], [7.491, 9.409, 8.357], [9.236, 10.458, 5.27], [0.541, 7.594, 7.788], [1.133, 9.472, 11.505], [6.641, 9.567, 5.242], [3.904, 3.24, 8.449], [10.012, 4.357, 8.819], [6.834, 9.709, 9.782], [6.643, 8.289, 7.556], [3.621, 6.491, 9.616], [7.829, 5.029, 11.687], [1.117, 0.586, 11.847], [7.672, 0.173, 7.348], [3.103, 1.762, 13.108], [0.144, 10.117, 7.555], [0.609, 8.67, 5.387], [5.844, 3.1, 6.686], [0.024, 8.908, 8.636], [0.727, 7.261, 6.187], [7.322, 1.73, 5.162], [10.199, 6.814, 11.701], [1.574, 3.425, 11.758], [2.377, 5.575, 10.151], [1.306, 0.767, 5.63], [0.179, 10.134, 5.925], [4.028, 8.654, 11.541], [0.671, 2.4, 7.603], [8.861, 6.134, 12.341], [3.73, 6.478, 6.454], [7.495, 7.1, 5.428], [5.064, 0.932, 9.167], [7.357, 3.101, 6.068], [6.922, 6.216, 19.616], [3.821, 5.183, 21.722], [8.955, 6.985, 25.2], [2.624, 3.507, 21.521], [10.377, 4.882, 15.531], [10.103, 1.736, 25.628], [5.096, 9.256, 14.429], [10.429, 3.487, 23.815], [9.344, 3.446, 19.926], [9.232, 8.551, 21.852], [4.853, 5.232, 25.626], [2.455, 3.483, 23.622], [2.416, 8.735, 25.581], [5.38, 1.793, 20.438], [10.458, 1.818, 20.262], [10.104, 8.734, 25.628], [7.96, 3.536, 21.46], [7.704, 3.488, 23.616], [5.485, 8.948, 20.065], [7.574, 7.585, 18.243], [2.815, 6.929, 21.564], [8.955, 3.485, 25.202], [4.859, 8.739, 25.624], [7.663, 8.737, 25.569], [6.295, 8.738, 24.095], [11.791, 1.602, 21.938], [11.547, 8.736, 24.106], [4.858, 1.736, 25.624], [9.086, 5.311, 21.552], [5.174, 3.485, 23.807], [4.071, 3.349, 20.08], [4.163, 0.076, 20.016], [11.903, 8.865, 21.964], [5.179, 6.986, 23.815], [6.571, 3.437, 19.986], [6.294, 1.737, 24.095], [8.958, -0.016, 25.201], [2.414, 1.737, 25.583], [11.546, 1.736, 24.107], [3.708, 3.484, 25.205], [8.05, 10.275, 21.417], [9.437, 7.035, 19.648], [10.427, 6.989, 23.81], [7.658, 5.236, 25.572], [3.708, 6.985, 25.206], [7.705, 6.984, 23.614], [2.457, 6.988, 23.621], [6.53, 5.257, 21.942], [5.178, -0.012, 23.808], [3.764, 9.055, 21.862], [8.979, 1.675, 21.649], [3.713, -0.015, 25.207], [8.09, 5.89, 17.039], [7.913, 6.961, 21.385], [8.625, 3.107, 16.942], [8.622, 9.513, 17.579], [6.453, 1.877, 22.05], [2.41, 5.24, 25.573], [3.137, 7.65, 17.34], [10.101, 5.238, 25.625], [6.292, 5.235, 24.097], [5.278, 5.124, 20.248], [7.662, 1.738, 25.568], [6.47, 8.747, 21.98], [11.841, 5.191, 21.924], [10.597, 5.185, 20.034], [9.686, 10.355, 20.042], [10.431, -0.015, 23.816], [2.457, -0.016, 23.626], [7.706, -0.015, 23.615], [10.615, 8.549, 20.355], [11.542, 5.239, 24.101], [5.786, 8.336, 18.199], [11.234, 9.007, 18.191], [7.803, 9.569, 13.614], [6.648, 9.432, 15.016], [10.213, 10.19, 17.466], [6.694, 0.333, 15.926], [3.726, 1.532, 21.894], [2.788, -0.002, 21.518], [4.794, 6.378, 15.57], [8.732, 4.554, 16.103], [7.582, 8.61, 19.958], [7.093, 8.088, 15.958], [10.502, 1.298, 18.092], [10.794, 5.118, 18.088], [4.461, 7.164, 20.374], [10.451, 8.431, 12.078], [4.57, 5.376, 18.188], [3.747, 6.17, 16.868], [2.382, 5.189, 16.328], [1.527, 2.552, 15.42], [1.75, -0.015, 20.133], [3.044, 1.948, 14.975], [3.262, 0.454, 15.708], [11.973, 6.963, 20.113], [7.794, 4.386, 14.722], [11.824, 3.388, 20.037], [11.38, 5.041, 16.751], [8.627, 10.382, 12.734], [10.556, 10.264, 15.821], [6.674, 0.326, 19.986], [4.231, 2.989, 15.532]]}, "run_times": ["melt and quench of 2 cells with the learned potential PET-MAD, 64 runs (175 atoms): 2,237 to 7,540 s each on 4 vCPUs (AMD EPYC, Intel Xeon).", "r²SCAN relaxation, 126 runs (175 atoms): 213 to 1,659 s each on 16 vCPUs (AMD EPYC, Intel Xeon).", "HSE06 single point, 3 runs (175 atoms): 982 to 1,616 s each on 16 vCPUs (AMD EPYC, Intel Xeon)."]}